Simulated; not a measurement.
{"material": "amorphous Hf₆₉Zr₁₆Mg₁₅ oxide", "family": "amorphous high-κ oxides", "design": {"base": "Hf", "second": "Zr", "second_percent": 16, "third": "Mg", "third_percent": 15, "fourth": null, "fourth_percent": 0, "nitrogen": 0}, "nominal_atomic_percent": {"Hf": 24.21, "Mg": 5.26, "O": 64.91, "Zr": 5.61}, "method": "One cell of this glass, which learned potentials quenched from the melt and DFT then relaxed. One cell's values scatter about the glass's. Springs kept the hot anions from pairing. So fast a quench leaves more disorder than a real glass has, and the composition may really crystallise or unmix. VASP then calculated the cells in r²SCAN+rVV10 at one k-point, without spin. A cell counts as relaxed if no force is over 0.15 eV/Å. A learned potential proposes how the ions follow a strain or a field, and directions in which it slides are pinned. That can leave one cell's modulus a fifth too high. The moduli are Voigt's averages, an upper bound. Neighbours are counted within 1.32 times the cation's usual distance to its three nearest anions, and their means are over the cations. The mean bond length averages each kind of bond's median. The formation energy is from the elements' crystals and molecules, whose runs had their own cutoff and k-meshes, with no correction. The electrons' responses are plain r²SCAN's. The spectrum is of independent electrons on a finer mesh, with the empty bands raised by HSE06's shift. Tauc's line is fitted where α is 30,000 to 200,000 per cm, and no gap is given where it ends well below the cells' lowest transitions. The index is at 633 nm, from ε∞ in a finite field, with that spectrum's dispersion.", "check_against_measurements": {"summary": "Against measurements on dense films and bulk glasses of oxides and oxynitrides, this method's mean error, and its root-mean-square error in a change, were: density 1% low and 5% (45 cases); Young's modulus 18% low and 21% (29 cases); index 1% high and 3% (34 cases); dielectric constant κ 3% low and 37% (76 cases); Tauc gap 13% low and 23% (31 cases, and 1 with no value). Over amorphous materials of all sorts, they were 1% high and 2% for 50 bond lengths, and 1% high and 13% for 53 coordination numbers. No formation energy or thermal conductivity was compared.", "properties": {"density": {"bar": "met", "least_change_taken_as_resolved": "12%"}, "Young's modulus": {"bar": "missed, with an error in a change of 21% (23% among films), against a bar of 11% and 64% for predicting no change", "least_change_taken_as_resolved": "26%"}, "refractive index": {"bar": "missed, with an error in a change of 4.1% among films, against a bar of 3.5% and 19% for predicting no change", "least_change_taken_as_resolved": "7%"}, "dielectric constant κ": {"bar": "missed, with an error in a change of 37% (45% among films), against a bar of 15% and 90% for predicting no change", "least_change_taken_as_resolved": "57%"}, "Tauc gap": {"bar": "missed, with an error in a change of 23%, against a bar of 9% and 39% for predicting no change", "least_change_taken_as_resolved": "26%"}, "mean bond length": {"bar": "missed, with an error in a change of 2.7% among films, against a bar of 2% and 22% for predicting no change", "least_change_taken_as_resolved": "4%"}, "mean coordination number": {"bar": "missed, with an error in a change of 13% (15% among films), against a bar of 10% and 69% for predicting no change", "least_change_taken_as_resolved": "17%"}}}, "atoms_in_the_cell": {"Hf": 24, "Mg": 6, "O": 64, "Zr": 5}, "density_g_per_cm3": 8.015, "youngs_modulus_gpa": 139.054, "mean_coordination": 6.229, "mean_bond_length_angstrom": 2.097, "formation_energy_ev_per_atom": -3.623, "static_dielectric_constant": 17.295, "refractive_index": 2.043, "tauc_gap_ev": 5.573, "bulk_modulus_gpa": 121.205, "shear_modulus_gpa": 53.123, "electronic_dielectric_constant": 4.055, "hse06_gap_between_levels_at_gamma_ev": 5.516, "failures": [], "structure_from_the_learned_potential": {"cubic_cell_side_angstrom": 10.721, "positions_angstrom": {"Hf": [[5.654, 0.661, 8.728], [6.136, 5.252, 3.091], [5.222, 5.988, 7.593], [2.149, 5.571, 2.052], [8.864, 10.114, 0.363], [8.312, 5.789, 6.287], [8.274, 2.827, 4.335], [3.834, 0.355, 0.609], [6.59, 0.141, 2.647], [7.761, 3.207, 8.047], [3.977, 2.538, 3.18], [10.183, 10.529, 3.207], [0.814, 4.143, 5.015], [5.616, 0.722, 5.665], [2.886, 3.285, 9.911], [1.865, 6.3, 7.839], [1.317, 8.979, 0.283], [5.158, 5.418, 10.629], [4.082, 8.078, 2.254], [8.168, 6.48, 9.885], [10.665, 7.337, 4.677], [10.339, 4.036, 9.729], [5.474, 8.159, 5.165], [7.704, 9.028, 7.416]], "Mg": [[3.415, 5.349, 4.72], [7.955, 7.76, 2.325], [2.407, 10.136, 3.79], [0.693, 1.054, 9.281], [5.973, 8.64, 10.392], [9.801, 1.379, 6.531]], "O": [[9.205, 1.027, 4.499], [6.225, 9.948, 4.408], [8.308, 9.73, 2.555], [1.445, 6.043, 3.976], [4.29, 1.028, 7.214], [5.813, 9.677, 6.804], [4.6, 6.431, 5.722], [7.031, 4.544, 9.979], [4.699, 10.019, 9.852], [9.706, 2.422, 8.54], [8.952, 7.796, 8.46], [6.183, 6.849, 9.233], [6.746, 7.249, 6.686], [1.374, 4.828, 9.117], [2.819, 9.729, 1.858], [10.056, 0.961, 1.501], [9.766, 5.802, 0.073], [0.625, 9.188, 4.197], [3.218, 4.843, 0.492], [10.464, 9.176, 1.417], [2.807, 2.191, 1.392], [5.138, 1.439, 1.915], [10.309, 10.118, 9.676], [2.226, 4.913, 6.301], [9.079, 3.36, 0.535], [2.201, 7.414, 1.363], [0.584, 4.483, 1.485], [10.229, 5.479, 5.686], [4.377, 4.555, 8.935], [9.233, 10.187, 6.991], [3.778, 8.732, 4.231], [6.897, 2.057, 9.472], [7.515, 0.859, 0.937], [7.452, 5.959, 1.503], [3.583, 7.017, 8.157], [5.488, 4.089, 1.419], [1.108, 7.89, 9.266], [1.186, 0.923, 3.286], [3.679, 1.123, 4.659], [6.864, 1.512, 7.019], [6.663, 4.625, 7.101], [10.101, 3.523, 3.488], [4.005, 6.061, 2.91], [0.888, 7.642, 6.624], [8.766, 3.216, 6.203], [4.923, 7.241, 0.649], [0.923, 2.604, 10.502], [8.933, 7.709, 5.675], [7.633, 3.628, 2.57], [6.204, 7.374, 3.442], [4.898, 3.98, 4.152], [7.928, 8.271, 0.315], [2.273, 3.693, 3.497], [7.237, 9.969, 9.151], [0.794, 2.324, 5.826], [8.973, 5.061, 8.328], [6.522, 1.734, 4.116], [5.405, 9.597, 1.642], [7.604, 5.064, 4.545], [4.339, 1.851, 9.934], [2.126, 2.329, 8.289], [1.129, 10.688, 7.397], [2.052, 0.004, 10.37], [9.607, 6.763, 3.006]], "Zr": [[2.344, 1.344, 6.681], [7.094, 2.904, 0.635], [0.747, 2.374, 1.883], [0.016, 8.997, 7.882], [9.288, 4.991, 2.008]]}}, "structure_relaxed_by_dft": {"cubic_cell_side_angstrom": 10.698, "positions_angstrom": {"Hf": [[5.647, 0.643, 8.694], [6.101, 5.254, 3.115], [5.215, 5.961, 7.574], [2.134, 5.561, 2.042], [8.851, 10.091, 0.345], [8.295, 5.765, 6.299], [8.252, 2.841, 4.327], [3.833, 0.354, 0.599], [6.586, 0.134, 2.644], [7.754, 3.178, 8.048], [3.998, 2.561, 3.135], [10.16, 10.501, 3.19], [0.808, 4.13, 5.001], [5.608, 0.733, 5.639], [2.878, 3.273, 9.886], [1.862, 6.294, 7.831], [1.323, 8.961, 0.279], [5.136, 5.401, 10.63], [4.079, 8.066, 2.267], [8.134, 6.464, 9.866], [10.633, 7.317, 4.671], [10.321, 4.04, 9.734], [5.455, 8.149, 5.182], [7.709, 9.006, 7.386]], "Mg": [[3.395, 5.334, 4.716], [7.914, 7.743, 2.312], [2.398, 10.124, 3.776], [0.701, 1.056, 9.242], [5.964, 8.609, 10.372], [9.769, 1.382, 6.499]], "O": [[9.166, 1.031, 4.471], [6.229, 9.922, 4.407], [8.293, 9.702, 2.542], [1.428, 6.027, 3.968], [4.295, 1.056, 7.185], [5.8, 9.664, 6.801], [4.625, 6.388, 5.682], [6.987, 4.508, 9.973], [4.697, 9.984, 9.827], [9.69, 2.414, 8.526], [8.936, 7.769, 8.44], [6.164, 6.82, 9.226], [6.727, 7.233, 6.69], [1.378, 4.814, 9.107], [2.815, 9.713, 1.85], [10.041, 0.953, 1.481], [9.735, 5.805, 0.086], [0.613, 9.163, 4.19], [3.204, 4.83, 0.496], [10.447, 9.154, 1.411], [2.811, 2.179, 1.377], [5.16, 1.438, 1.883], [10.31, 10.086, 9.651], [2.223, 4.89, 6.294], [9.037, 3.352, 0.533], [2.188, 7.406, 1.371], [0.566, 4.473, 1.464], [10.202, 5.467, 5.686], [4.355, 4.552, 8.921], [9.239, 10.17, 6.966], [3.762, 8.724, 4.244], [6.887, 2.028, 9.456], [7.516, 0.853, 0.94], [7.392, 5.949, 1.481], [3.587, 7.021, 8.101], [5.427, 4.059, 1.462], [1.121, 7.856, 9.242], [1.176, 0.924, 3.283], [3.691, 1.134, 4.611], [6.872, 1.504, 6.997], [6.658, 4.605, 7.101], [10.075, 3.526, 3.483], [3.987, 6.042, 2.907], [0.893, 7.613, 6.597], [8.748, 3.232, 6.195], [4.892, 7.231, 0.645], [0.921, 2.594, 10.476], [8.901, 7.704, 5.678], [7.604, 3.64, 2.567], [6.164, 7.377, 3.43], [4.888, 3.976, 4.179], [7.914, 8.249, 0.313], [2.269, 3.686, 3.479], [7.246, 9.941, 9.134], [0.776, 2.313, 5.808], [8.954, 5.045, 8.337], [6.504, 1.741, 4.094], [5.4, 9.573, 1.642], [7.587, 5.064, 4.543], [4.338, 1.844, 9.9], [2.121, 2.321, 8.264], [1.161, 10.649, 7.374], [2.054, 0.012, 10.339], [9.556, 6.75, 3.006]], "Zr": [[2.348, 1.351, 6.648], [7.047, 2.876, 0.65], [0.742, 2.365, 1.877], [0.039, 8.98, 7.858], [9.25, 4.984, 2.002]]}}, "run_times": ["melt and quench on the learned potential PET-MAD-S 1.6 (with VASP's single points, to correct its pressure), 6 runs (97 to 100 atoms): 6,415 to 7,877 s each on 4 vCPUs (AMD EPYC).", "r²SCAN+rVV10 relaxation in VASP, 6 runs (97 to 100 atoms): 272 to 3,573 s each on 16 vCPUs (AMD EPYC, Intel Xeon).", "r²SCAN response to a field in VASP, 4 runs (97 to 100 atoms): 842 to 1,809 s each on 16 vCPUs (AMD EPYC, Intel Xeon).", "r²SCAN+rVV10 force constants in VASP, 4 runs (97 to 100 atoms): 671 to 1,144 s each on 16 vCPUs (AMD EPYC).", "r²SCAN+rVV10 elastic constants in VASP, 6 runs (97 to 100 atoms): 852 to 1,082 s each on 16 vCPUs (AMD EPYC, Intel Xeon).", "HSE06 levels in VASP, 4 runs (97 to 100 atoms): 255 to 316 s each on 16 vCPUs (AMD EPYC, Intel Xeon).", "r²SCAN optical spectrum in VASP, 4 runs (97 to 100 atoms): 620 to 2,055 s each on 16 vCPUs (AMD EPYC, Intel Xeon)."]}